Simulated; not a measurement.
{"formula": "La2Au4AlGe3", "space_group": "P-4m2", "property": "Mössbauer parameters", "of": {"nucleus": "197Au"}, "method": {"name": "r²SCAN", "program": "dft", "known_error": "Those of linear gold(I) were 11 to 38% too small, and those of square-planar gold(III) up to 1.9 mm/s off, most of all where the measured one is near zero."}, "notes": ["Spin–orbit coupling is left out, which can move the gradients at and beside Au. In our tests it moved some heavy elements' by next to nothing, and Bi's in Bi₂Se₃ by over half.", "Where the asymmetry is near 1, the signs and Vzz's axis say little.", "The line was fitted to shifts from −1.47 to +2.45 mm/s, so one outside that range may be further off."], "values": {"sites": {"Au1": {"isomer_shift_mm_per_s": null, "quadrupole_splitting_mm_per_s": -1.39, "Vzz_1e21_V_per_m2": -13.1, "asymmetry": 0, "Vzz_axis": "along c"}, "Au2": {"isomer_shift_mm_per_s": null, "quadrupole_splitting_mm_per_s": -1.28, "Vzz_1e21_V_per_m2": -12.1, "asymmetry": 0, "Vzz_axis": "along c"}, "Au3": {"isomer_shift_mm_per_s": null, "quadrupole_splitting_mm_per_s": 0.46, "Vzz_1e21_V_per_m2": 3.77, "asymmetry": 0.96, "Vzz_axis": "at right angles to c"}}}, "structure": {"cell": {"a": 4.412, "c": 10.72}, "sites": [["La", "2g", 0, 0.5, 0.2421], ["Au", "1a", 0, 0, 0], ["Au", "1b", 0.5, 0.5, 0], ["Au", "2g", 0, 0.5, 0.6276], ["Al", "1c", 0.5, 0.5, 0.5], ["Ge", "1d", 0, 0, 0.5], ["Ge", "2g", 0, 0.5, 0.8644]], "relaxed_in": "r²SCAN", "starting_structure": "a calculated one from the Alexandria database"}, "ground_state": {"method": "r²SCAN", "program": "dft", "energy_above_hull_meV_per_atom": 8, "magnetic_order": "none"}, "notes_on_the_results": {"notes": ["The parameters are for atoms at rest. Velocities are for the γ ray of 77.3 keV. The splitting has the sign of eQVzz, for the ground level's tabulated quadrupole moment Q of +547 mb (Stone, IAEA, INDC(NDS)-0833, 2021). A site's number counts its element's sites in the structure's order.", "At Au1 the isomer shift comes out as +2.13 mm/s.", "At Au2 the isomer shift comes out as +2.10 mm/s.", "At Au3 the isomer shift comes out as +4.30 mm/s.", "By Löwdin's projections in the DFT code, Au1's d orbitals hold 9.59 electrons, and dxy + dx²−y² − (dxz + dyz)/2 − dz² is +0.04, with z along the axis of Vzz; Au2's d orbitals hold 9.59 electrons, and dxy + dx²−y² − (dxz + dyz)/2 − dz² is +0.04, with z along the axis of Vzz; Au3's d orbitals hold 9.52 electrons, and dxy + dx²−y² − (dxz + dyz)/2 − dz² is 0.00, with z along the axis of Vzz. These counts move charge from anions to cations, so they compare only between sites with like neighbours, and to about 0.03 electron. A positive imbalance makes Vzz more positive, but uneven p orbitals, which aren't counted, often outweigh it.", "The isomer shift is against a source in Pt, from the density at the nucleus by a straight line that is fitted to the measured shifts of 12 sites. It misses those by nearly a fifth of their range, so the shift isn't given as a value."]}, "run_times": {"this_property": ["r²SCAN single point with electric field gradients (10 atoms, 1,960 k-points): 5.3 min on 4 vCPUs (Intel Xeon).", "r²SCAN single point with electric field gradients on a coarser k-mesh as a check (10 atoms, 968 k-points): 2.9 min on 4 vCPUs (Intel Xeon).", "r²SCAN single point (10 atoms, 432 k-points): 44 s on 4 vCPUs (AMD EPYC).", "Together these used 36 vCPU-minutes."]}}